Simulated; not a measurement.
{"formula": "YCu3Se3", "space_group": "R-3", "property": "Bader charges", "method": {"name": "r²SCAN, with Bader's analysis of the density", "program": "our DFT code", "known_error": "In our tests on over 100 crystals, our DFT code's and VASP's mean charges of an element differed by 0.01 e in the median, and by about 0.3 e at most, in perchlorates, where our DFT code's match a calculation with all the electrons."}, "notes": ["A Bader charge is not an oxidation state: in a salt it's usually smaller, and in an alloy it also counts how the atoms share the space.", "Our own script averages the atoms' charges, and gives any maximum of the density on a bond between two like atoms of a non-metal or metalloid to those atoms.", "The remaining notes are on the crystal's structure and ground state.", "r²SCAN puts Cu's and Ag's filled d levels too high, so such a compound's gap is typically 0.6 to 1.1 eV too narrow, and can close."], "structure": {"cell": {"a": 6.95, "c": 19.821}, "sites": [["Y", "6c", 0, 0, 0.1663], ["Cu", "18f", 0.004, 0.3537, 0.6257], ["Se", "18f", 0.0018, 0.3246, 0.4175]], "relaxed_in": "r²SCAN", "starting_structure": "a calculated one from the Materials Project"}, "values": {"mean_charges_e": {"Y": 1.88, "Cu": 0.37, "Se": -1.0}, "mean_basin_volumes_Å3": {"Y": 14.9, "Cu": 13.9, "Se": 27.2}}, "ground_state": {"method": "r²SCAN", "program": "our DFT code", "energy_above_hull_meV_per_atom": 17, "magnetic_order": "none"}, "run_times": {"this_property": ["Our DFT code, r²SCAN single point with Bader charges (14 atoms, 162 k-points): 43 s on 4 vCPUs (AMD EPYC)."]}}